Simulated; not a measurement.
{"formula": "Ba(IO3)2·H2O", "space_group": "C2/c", "property": "the elastic constants, and the bulk, shear and Young's moduli", "method": {"name": "small strains, starting from the crystal as relaxed in r²SCAN+rVV10", "program": "our DFT code", "run_in": "r²SCAN+rVV10", "as_run": ["Our DFT code strained the relaxed crystal, in r²SCAN+rVV10."], "in_general": "The cell is strained slightly along each independent direction, its atoms are relaxed, and the elastic constants are read from the stresses, in the ground state's own method and magnetic order. The moduli are Hill's means for a dense polycrystal at 0 K. They say how a perfect crystal gives at first, and nothing of when it yields or breaks. Our DFT code, VASP or ABINIT gives the forces and stresses, and our own scripts fit the constants to them. Outside our DFT code they also relax the atoms, and they correct VASP's stress for its cutoff."}, "notes": ["Our DFT code strained the relaxed crystal, in r²SCAN+rVV10."], "caution": "Some of these results are doubtful; see the notes after them.", "values": {"bulk_modulus_in_GPa": null, "shear_modulus_in_GPa": null, "Young's_modulus_in_GPa": null}, "structure": {"cell": {"a": 13.07, "b": 7.885, "c": 8.992, "beta": 131.3}, "sites": [["Ba", "4e", 0, 0.1376, 0.25], ["H", "8f", 0.0339, 0.2715, 0.8638], ["I", "8f", 0.1868, 0.4614, 0.6963], ["O", "4e", 0, 0.7984, 0.25], ["O", "8f", 0.0864, 0.3435, 0.0933], ["O", "8f", 0.1449, 0.0506, 0.6334], ["O", "8f", 0.1858, 0.4086, 0.4993]], "relaxed_in": "r²SCAN+rVV10", "starting_structure": "a measured one from the Crystallography Open Database"}, "notes_on_the_results": {"notes": ["Stiffness: a strain of about 1% moves atoms by up to 0.31 Å, too far for the stresses to be taken as linear in it, so there are no reliable elastic constants. The crystal is very soft along that motion, or unstable. Atoms of the site O1 move furthest, one of them roughly along [101], under the strain ε₂ = +1%, ε₄ = −1.5% (x along a and y in the plane of a and b).", "A linear fit to the stresses all the same gives, in GPa, C₁₁ = 69.4, C₁₂ = 23.0, C₁₃ = 20.6, C₂₂ = 50.3, C₂₃ = 29.9, C₃₃ = 101, C₄₄ = 9.2, C₅₅ = 14.8, C₆₆ = 0.0, C₁₅ = 1.8, C₂₅ = −5.9, C₃₅ = 2.3, C₄₆ = 8.9 (atoms relaxed under strains of about 1%, x along a and y in the plane of a and b). By those the crystal would be mechanically unstable. These numbers may be far off, and don't count as results."]}, "run_times": {"this_calculation": ["Our DFT code, r²SCAN+rVV10 relaxation in a fixed cell for the elastic constants, 8 runs (24 atoms, 60 k-points): from 17 s (6 steps) to 55 s (9 steps) on 16 vCPUs, summing to 4.3 min."]}}